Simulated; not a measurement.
{"formula": "CsSnMoF6", "space_group": "Imma", "property": "relaxed structure and formation energy", "method": {"name": "r²SCAN+U (U = 2.7 eV on Mo)", "program": "dft", "known_error": "On oxides and halides with a U in our tests, it missed measured formation enthalpies by 0.03 eV per atom and volumes by 1% on average. Its competing phases and elements may have used any of our builds. Put on one zero, their energies agreed within 0.13 meV per atom in nine of ten, but about one magnetic run in fifty ended in another state."}, "notes": ["The values with spin–orbit coupling rest on a further run, with no atom moved and the spins started along c. All the others leave it out.", "The hull is built from a list of measured and predicted phases of these elements, in the same method. Most of those were relaxed by a learned potential and then loosely by DFT, which in a few left the potential's cell as it was.", "The energies of the metals with a U, and of O₂, F₂ and Cl₂, each have a shift that is fitted to measured formation enthalpies.", "In our tests on fluorides of Cr and Co, the method favoured the metal's higher valence by about 0.2 eV per metal atom, which bears on the energy above the hull.", "A label such as F1 counts that element's sites, in the structure's order.", "The formation energy is relative to bcc Cs, grey Sn, Mo's fitted energy and F₂'s fitted energy.", "Our list of phases has no other structure of this formula, so none was compared.", "Its gap is called direct or indirect in the zone of the magnetic cell, which is twice as large as the crystal's primitive cell and folds its bands.", "The gap in r²SCAN+U may be too narrow, but a U on Mo or W can also open a gap in a crystal that is really a metal.", "r²SCAN+U can choose the wrong magnetic order, or give one to a crystal that really has none."], "caution": "Some of these results are doubtful; see the notes after them.", "values": {"formation_energy_eV_per_atom": -2.702, "energy_above_hull_meV_per_atom": 58, "band_gap_eV": 3.14, "gap_is_direct": false, "least_direct_gap_eV": 3.26, "density_g_per_cm3": 4.47, "volume_Å3_per_atom": 19.06, "magnetic_order": "antiferromagnetic", "kind_of_order_is_decided_in_this_method": true, "net_moment_μB_per_formula_unit": 0.0, "formation_energy_with_spin_orbit_eV_per_atom": -2.697, "band_gap_with_spin_orbit_eV": 3.11, "dimensions_of_bonding": 3, "is_polar": false, "nearest_neighbours_Å": {"Mo–F": 2.05, "Sn–F": 2.32, "Cs–F": 3.16}, "neighbours": {"Cs": "9 F (4 at 3.16, 1 at 3.21 and 4 at 3.29 Å) [2 more F at 3.91 Å]", "Sn": "6 F (2 at 2.32 and 4 at 2.54 Å) [2 more F at 2.88 Å]", "Mo": "6 F (4 at 2.05 and 2 at 2.06 Å) [MoF₆ octahedron, angles 81 to 99°]", "F1": "2 Sn at 2.32 Å (121° apart) and 1 Cs at 3.21 Å", "F2": "2 Mo at 2.06 Å (142° apart)", "F3": "1 Mo at 2.05 Å, 1 Sn at 2.54 Å (Mo–F–Sn 116°) and 2 Cs at 3.16 and 3.29 Å"}, "shortest_distances_of_other_pairs_Å": {"Mo–Mo": 3.91, "Sn–Mo": 3.91}, "lowest_mixture_of_other_formulas": [{"formula": "CsMoF4", "space_group": "P2_1/c", "share_of_atoms": 0.667, "formation_energy_eV_per_atom": -2.93, "structure_is_from": "Alexandria"}, {"formula": "SnF2", "space_group": "Pbcn", "share_of_atoms": 0.333, "formation_energy_eV_per_atom": -2.42, "structure_is_from": "our own calculations"}], "energy_above_that_mixture_meV_per_atom": 58}, "structure": {"cell": {"a": 8.08, "b": 7.815, "c": 10.868}, "sites": [["Cs", "4e", 0, 0.25, 0.6508], ["Sn", "4c", 0.25, 0.25, 0.25], ["Mo", "4a", 0, 0, 0], ["F", "4e", 0, 0.25, 0.3553], ["F", "4e", 0, 0.25, 1.0614], ["F", "16j", 0.1787, -0.0211, 0.1333]], "relaxed_in": "r²SCAN+U (U = 2.7 eV on Mo)", "before_relaxation": {"source": "a calculated one from the Alexandria database", "space_group": "Imma", "cell": {"a": 8.164, "b": 8.271, "c": 11.38}, "sites": [["Cs", "4e", 0, 0.25, 0.6319], ["Sn", "4c", 0.25, 0.25, 0.25], ["Mo", "4a", 0, 0, 0], ["F", "4e", 0, 0.25, 0.3551], ["F", "4e", 0, 0.25, 0.9674], ["F", "16j", 0.1825, 0.0168, 0.1288]]}}, "notes_on_the_results": {"notes": ["DFT reaches this structure both by itself and after a learned potential has taken the relaxation's first steps. No distortion of lower symmetry was looked for, except any that an order of spins or orbitals brings, so the crystal may be unstable against one.", "The lowest orders that were compared lie within 1 meV per magnetic atom of each other, so in this method the crystal would order only below about 10 K, if at all, unless other pairs of spins couple more strongly.", "The crystal's relaxation moved far from the starting structure.", "Through its 6 F, Sn shares corners with 2 Sn (Sn–F–Sn 121°) and 4 Mo. Through its 6 F, Mo shares corners with 4 Sn and 2 Mo (Mo–F–Mo 142°). That count leaves out Cs.", "The SnF₂ in the mixture lies 4 meV per atom below a measured form, which is in space group C2/c (COD 1523455).", "Occupations of the d shells' natural orbitals, out of 1 for each spin, with U = 2.7 eV on Mo: Mo, majority 0.99, 0.98 × 2, 0.25, 0.21 and minority 0.22, 0.19, 0.10, 0.09, 0.08."]}, "run_times": {"relaxation_and_ground_state": ["The learned potential PET-MAD, first guess at the structure, which DFT may not use (18 atoms): 16 s on 4 vCPUs (Intel Xeon).", "r²SCAN+U single point, 6 runs (18 atoms): from 9 s (3×3×3 k-mesh, light settings) to 27 s (3×3×3 k-mesh, spin-polarised) on 4 vCPUs (Intel Xeon), summing to 1.9 min.", "r²SCAN+U single point, 8 runs (spin-polarised): from 9 s (36 atoms, 16 k-points, light settings) to 22 s (36 atoms, 64 k-points) on 16 vCPUs, summing to 1.9 min.", "r²SCAN+U relaxation, 3 runs (18 atoms, spin-polarised): from 14 s (16 k-points, 7 steps) to 24 s (3×3×3 k-mesh, 10 steps) on 16 vCPUs (Intel Xeon), summing to 55 s.", "r²SCAN+U single point with band energies, 3 runs (36 atoms, spin-polarised): from 20 s (8 k-points, bands at 14 k-points) to 61 s (64 k-points, bands at 60 k-points) on 16 vCPUs (Intel Xeon), summing to 2.0 min.", "r²SCAN+U+SOC single point with band energies (36 atoms, 8 k-points, bands at 14 k-points): 71 s on 16 vCPUs (Intel Xeon).", "Together these used 1.7 vCPU-hours."]}}